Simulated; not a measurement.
{"series": "Interstitial Li at the Frank partial of interstitial type in diamond-cubic elements", "what_changes": "the host", "about": "These values are gathered from the members' own records, and the series may have further members that aren't given here. A pair of members is compared in the methods that have both. The methods disagree on it if two put it in opposite orders, each by more than any stated margin, and it's otherwise too close to tell if one is within that margin. Signs are counted likewise. A percentage is null where the mean size is within the margin. Agreement between methods doesn't show that they're right.", "quantities": [{"quantity": "the binding energy at the best place found, with the Fermi level at mid-gap unless a note says otherwise, in eV (positive for attraction)", "methods_and_checks": ["Plane-wave PAW DFT, on periodic arrays of dislocations 1 to 4 nm apart. r²SCAN relaxed the structures, and the other methods are single points. This kind of calculation missed its small check against measurements. In Si, r²SCAN binds neutral O 44% and neutral B 90% more strongly than measured, and neutral Au 53% more weakly, though measurements average over sites. A weaker check of sites, mostly against images of nitride alloys, passed with 9 of 10: in eight cases in GaN, AlN and diamond (four from one experiment) r²SCAN puts the solute on the observed side of the core, as its size alone would, and in GaN it picks the dislocation that gathers more Al, but not the one that gathers more Mg. Binding energies in other hosts, and the charge levels, are unchecked."], "members": [{"member": "diamond", "note": "Its charge is 0 at the core and +1 in the perfect crystal. Its record lists doubts.", "r²SCAN": 5.22, "HSE06": 5.01, "dielectric-dependent r²SCAN hybrid": 5.26}, {"member": "Si", "note": "Its charge is +1 at the core and +1 in the perfect crystal.", "r²SCAN": 0.3, "HSE06": 0.29, "dielectric-dependent r²SCAN hybrid": 0.3}], "agreement": {"margin": 0.03, "all methods": {"on_each_member's_sign": {"agree": 2, "disagree": 0}, "on_each_pair's_order": {"agree": 1, "disagree": 0}}, "HSE06 against r²SCAN": {"on_each_member's_sign": {"agree": 2, "disagree": 0}, "on_each_pair's_order": {"agree": 1, "disagree": 0}, "mean_difference": -0.11, "mean_absolute_difference_as_percent_of_the_mean_size": 4.0, "mean_absolute_difference_in_changes_between_members_as_percent_of_their_mean_size": 4.1}, "dielectric-dependent r²SCAN hybrid against r²SCAN": {"on_each_member's_sign": {"agree": 2, "disagree": 0}, "on_each_pair's_order": {"agree": 1, "disagree": 0}, "mean_difference": 0.02, "mean_absolute_difference_as_percent_of_the_mean_size": 0.7, "mean_absolute_difference_in_changes_between_members_as_percent_of_their_mean_size": 0.8}}}]}